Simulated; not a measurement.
{"material": "Ta₃Sb on 4H-SiC(000-1)", "family": "contacts to silicon carbide", "design": {"semiconductor": "4H-SiC", "face": "(000-1)", "contact": "Ta3Sb"}, "name": "Ta₃Sb on 4H-SiC(000-1)", "semiconductor": "4H-SiC", "semiconductor_face": "(000-1)", "contact": "Ta3Sb", "contact_structure": "relaxed from COD 1538657", "contact_space_group": "Pm-3n", "spin": "none, so any magnetic order is left out", "terminating_element": null, "segregated_element": null, "method": "Periodic cells of alternating semiconductor and contact, each with two interfaces and its own orientation of the contact, which takes the strain. The learned potential PET-MAD chose each cell's endings and arrangement. Our DFT code then relaxed all but the semiconductor's middle in r²SCAN (PAW, 480 eV). A barrier joins r²SCAN's Fermi level to the bulk's HSE06 band edges through the electrostatic potential in that middle, with spin–orbit coupling in the valence edge. It is the named face's, and the interface energy is the mean of that face's and the opposite one's. The interface energy is against the bulk semiconductor and the strained contact, whose strain energy is the learned potential's, at the chemical potentials given, which are in the middle of any range that is left free, and against the pure element for any added atoms. That with no reservoir has each cell at the potentials that favour it least, of those that the two crystals allow. A relaxation has settled once its forces are under 0.12 eV/Å and the next step promises under 0.03 eV, or once they are under 0.35 eV/Å and two steps have gained under 0.03 eV.", "check_against_measurements": {"summary": "This method failed its comparison with measurements on such contacts. Against 8 published barriers of cleanly laid or reacted contacts on bare 6H-SiC, it was 0.39 eV off (root mean square), and 0.18 eV too high on average. Seven more, on oxygen-covered 3C-SiC, were 0.71 eV too low. Over all 15, the difference between two contacts was 0.51 eV off, which is worse than the 0.41 eV of predicting none, and had the right sign in only 12 of 23 pairs that differ by 0.2 eV or more. Most compounds, and interface energies, are unchecked. The calculated gaps are 0.11 to 0.14 eV under the measured ones in Hara's thesis (Kyoto University). So these values are this method's, and aren't known to be a real contact's.", "properties": {}}, "notes": ["with one cell, the barrier is that of the arrangement found, and another search could give a different one", "on this polar face the barrier is rough, as the potential's slope in the semiconductor's middle is followed in a straight line to the face", "every interface is clean and at 0 K; the search lets the outer 3 to 4 Å of each crystal mix, which for a reactive metal can take up most or all of the contact, as that may be only 11 Å thick", "the search is short and can miss the lowest arrangement, and the barriers have no image lowering or band bending", "the k-mesh is shifted to leave out the zone's centre, so states at a band's very edge aren't sampled; a negative barrier means that the Fermi level lies in the band, and its size is rough", "VASP supplied the band edges' small steps from the k-mesh to the true extrema, and the spin–orbit shift", "the search could add or remove outer atoms, so the element that meets the contact needn't be the one that usually ends this face"], "electron_barrier_eV": 1.29, "hole_barrier_eV": 1.85, "hse06_band_gap_eV": 3.14, "interface_energy_J_per_m2": 1.9, "interface_energy_with_no_reservoir_J_per_m2": 2.33, "values_are": "means over the cells", "cells_without_a_result": 0, "barrier_standard_error_eV": 0.27, "barrier_standard_error_is": "from the 0.27 eV by which such a contact's cells usually scatter", "chemical_potentials_against_the_elements_eV": {"Si": -0.36, "C": -0.36, "Ta": -0.11, "Sb": -0.33}, "cells": [{"contact_face": "(210)", "contact_strains_percent": [4.4, 1.1], "area_angstrom2": 65.5, "formula": "C64Sb11Si73Ta36", "electron_barrier_eV": 1.29, "hole_barrier_eV": 1.85, "interface_energy_J_per_m2": 1.9, "rough_electron_barrier_at_the_opposite_face_eV": 0.86, "k_mesh": [6, 2, 1], "largest_force_eV_per_angstrom": 0.096, "relaxation_settled": true, "thickest_mixed_layer_angstrom": 0.0, "contact_atoms": 47, "contact_atoms_over_3.6_angstrom_from_the_semiconductors": 30, "structure_from_the_learned_potential": {"lattice_angstrom": [[4.614, 2.664, 0.0], [-6.152, 10.655, 0.0], [3.583, -4.345, 35.982]], "species": ["Ta", "Ta", "Ta", "Ta", "Sb", "Ta", "Sb", "Sb", "Ta", "Ta", "Ta", "Ta", "Ta", "Ta", "Si", "Si", "Si", "Si", "Si", "Si", "Si", "Si", "C", "C", "C", "C", "C", "C", "C", "C", "Si", "Si", "Si", "Si", "Si", "Si", "Si", "Si", "C", "C", "C", "C", "C", "C", "C", "C", "Si", "Si", "Si", "Si", "Si", "Si", "Si", "Si", "C", "C", "C", "C", "C", "C", "C", "C", "Si", "Si", "Si", "Si", "Si", "Si", "Si", "Si", "C", "C", "C", "C", "C", "C", "C", "C", "Si", "Si", "Si", "Si", "Si", "Si", "Si", "Si", "C", "C", "C", "C", "C", "C", "C", "C", "Si", "Si", "Si", "Si", "Si", "Si", "Si", "Si", "C", "C", "C", "C", "C", "C", "C", "C", "Si", "Si", "Si", "Si", "Si", "Si", "Si", "Si", "C", "C", "C", "C", "C", "C", "C", "C", "Si", "Si", "Si", "Si", "Si", "Si", "Si", "Si", "C", "C", "C", "C", "C", "C", "C", "C", "Si", "Si", "Si", "Si", "Si", "Si", "Si", "Si", "Si", "Ta", "Ta", "Ta", "Ta", "Ta", "Sb", "Ta", "Sb", "Ta", "Ta", "Sb", "Ta", "Ta", "Ta", "Ta", "Sb", "Ta", "Ta", "Sb", "Ta", "Ta", "Ta", "Ta", "Sb", "Ta", "Ta", "Sb", "Ta", "Ta", "Ta", "Ta", "Sb", "Ta"], "cartesian_positions_angstrom": [[-3.091, 6.801, -14.962], [-3.506, 10.584, -14.909], [-0.841, 8.276, -14.922], [-0.578, 5.087, -14.824], [1.274, 2.578, -14.799], [4.254, 2.569, -14.484], [1.533, 6.655, -13.568], [-2.922, 8.793, -12.9], [-0.155, 3.486, -12.389], [-1.475, 6.294, -12.392], [-4.544, 11.506, -12.425], [-1.51, 11.424, -12.41], [2.97, 3.623, -12.394], [0.073, 8.95, -12.261], [0.014, 5.335, -10.417], [3.02, 5.334, -10.388], [-1.552, 13.316, -10.405], [1.502, 2.661, -10.385], [-3.044, 5.327, -10.364], [-3.063, 10.636, -10.358], [-1.518, 7.997, -10.318], [-4.594, 8.019, -10.315], [-0.029, 3.548, -9.797], [3.052, 3.547, -9.791], [-4.621, 11.536, -9.794], [-1.513, 6.213, -9.744], [1.522, 6.224, -9.76], [-1.544, 11.556, -9.761], [0.026, 8.894, -9.731], [-3.055, 8.886, -9.711], [-0.013, 3.554, -7.891], [3.066, 3.551, -7.888], [1.531, 6.219, -7.87], [-4.617, 11.54, -7.881], [-1.528, 6.217, -7.854], [-1.537, 11.55, -7.86], [0.013, 8.885, -7.845], [-3.065, 8.884, -7.833], [-0.006, 1.775, -7.281], [1.53, 4.436, -7.274], [3.069, 1.777, -7.269], [-1.54, 4.438, -7.259], [-4.614, 9.774, -7.253], [0.003, 7.108, -7.244], [-3.064, 7.106, -7.24], [-1.528, 9.778, -7.244], [-3.079, 12.434, -5.356], [-0.002, 1.777, -5.362], [-1.534, 9.773, -5.342], [-4.615, 9.772, -5.347], [0.002, 7.104, -5.344], [-3.072, 7.104, -5.341], [1.536, 4.438, -5.36], [-1.537, 4.438, -5.352], [-1.54, 11.548, -4.725], [1.536, 0.892, -4.729], [0.002, 8.881, -4.72], [-3.075, 8.883, -4.724], [1.539, 6.213, -4.727], [-1.536, 6.214, -4.722], [3.075, 3.554, -4.732], [0.0, 3.55, -4.73], [-1.538, 11.543, -2.832], [1.538, 0.888, -2.832], [0.0, 8.879, -2.832], [-3.076, 8.879, -2.832], [1.538, 6.215, -2.832], [-1.538, 6.215, -2.832], [3.076, 3.552, -2.832], [0.0, 3.552, -2.832], [0.0, 10.655, -2.209], [-3.076, 10.655, -2.209], [-3.076, 5.327, -2.209], [-1.538, 7.991, -2.209], [-1.538, 2.664, -2.209], [0.0, 5.327, -2.209], [0.0, 0.0, -2.209], [1.538, 2.664, -2.209], [0.0, 10.655, -0.315], [-3.076, 10.655, -0.315], [-3.076, 5.327, -0.315], [-1.538, 7.991, -0.315], [-1.538, 2.664, -0.315], [0.0, 5.327, -0.315], [0.0, 0.0, -0.315], [1.538, 2.664, -0.315], [-1.538, 11.543, 0.315], [1.538, 0.888, 0.315], [0.0, 8.879, 0.315], [-3.076, 8.879, 0.315], [1.538, 6.215, 0.315], [-1.538, 6.215, 0.315], [3.076, 3.552, 0.315], [0.0, 3.552, 0.315], [-1.538, 11.543, 2.203], [1.538, 0.888, 2.203], [0.0, 8.879, 2.203], [-3.076, 8.879, 2.203], [1.538, 6.215, 2.203], [-1.538, 6.215, 2.203], [3.076, 3.552, 2.203], [0.0, 3.552, 2.203], [-3.076, 12.431, 2.826], [0.0, 1.776, 2.826], [-1.538, 9.767, 2.826], [-4.614, 9.767, 2.826], [0.0, 7.103, 2.826], [-3.076, 7.103, 2.826], [1.538, 4.44, 2.826], [-1.538, 4.44, 2.826], [-3.074, 12.416, 4.728], [0.01, 1.769, 4.707], [-1.537, 9.773, 4.726], [-4.613, 9.763, 4.737], [-0.005, 7.102, 4.72], [-3.072, 7.108, 4.726], [1.538, 4.445, 4.692], [-1.545, 4.449, 4.715], [-1.534, 11.541, 5.405], [1.539, 0.872, 5.394], [-0.002, 8.881, 5.345], [-3.068, 8.885, 5.373], [1.534, 6.211, 5.344], [-1.542, 6.225, 5.386], [3.076, 3.549, 5.304], [0.002, 3.554, 5.302], [3.054, 3.557, 7.156], [-0.004, 3.549, 7.155], [0.005, 8.877, 7.217], [1.533, 6.2, 7.229], [-3.054, 8.882, 7.263], [-1.549, 6.22, 7.296], [-4.625, 11.535, 7.307], [-1.52, 11.542, 7.323], [-1.524, 2.661, 7.777], [1.528, 2.669, 7.789], [1.512, 7.95, 7.84], [-0.008, 5.305, 7.841], [-4.563, 7.983, 7.89], [4.55, 2.685, 7.901], [-1.525, 8.026, 7.936], [-3.058, 10.64, 7.96], [-1.175, 2.653, 9.637], [1.406, 2.914, 9.664], [3.949, 2.976, 9.686], [1.317, 8.067, 9.713], [0.016, 5.022, 9.705], [-4.2, 7.612, 9.726], [-2.875, 10.593, 9.852], [-1.4, 8.271, 9.861], [-5.256, 10.318, 11.192], [-1.842, 4.207, 11.476], [2.779, 1.617, 11.661], [-0.32, 6.795, 11.695], [-3.178, 8.912, 11.842], [-0.954, 10.367, 11.874], [1.255, 4.333, 12.133], [-0.434, 1.866, 12.308], [-3.101, 6.227, 13.015], [-5.531, 10.455, 13.692], [-1.071, 8.06, 14.108], [-2.616, 10.675, 14.195], [2.099, 2.64, 14.188], [-0.668, 4.77, 14.234], [1.647, 6.121, 14.271], [-4.316, 8.29, 14.745], [-0.589, 1.975, 15.294], [-3.061, 6.232, 15.922], [1.386, 3.867, 16.454], [-0.153, 6.517, 16.517], [-4.38, 11.134, 16.489], [-2.065, 12.478, 16.471], [-1.665, 9.116, 16.498], [-1.825, 4.093, 17.052], [-4.314, 8.382, 17.672], [-0.638, 1.965, 18.226], [-2.333, 10.284, 18.835], [2.293, 2.234, 18.745], [-1.915, 6.976, 18.814], [0.417, 8.257, 18.804], [0.779, 4.892, 18.818], [-5.567, 10.492, 19.426], [-1.811, 4.069, 19.955], [-4.171, 8.474, 20.591]]}, "structure_relaxed_in_r2scan": {"lattice_angstrom": [[4.614, 2.664, 0.0], [-6.152, 10.655, 0.0], [3.504, -4.352, 36.047]], "species": ["Ta", "Ta", "Ta", "Ta", "Sb", "Ta", "Sb", "Sb", "Ta", "Ta", "Ta", "Ta", "Ta", "Ta", "Si", "Si", "Si", "Si", "Si", "Si", "Si", "Si", "C", "C", "C", "C", "C", "C", "C", "C", "Si", "Si", "Si", "Si", "Si", "Si", "Si", "Si", "C", "C", "C", "C", "C", "C", "C", "C", "Si", "Si", "Si", "Si", "Si", "Si", "Si", "Si", "C", "C", "C", "C", "C", "C", "C", "C", "Si", "Si", "Si", "Si", "Si", "Si", "Si", "Si", "C", "C", "C", "C", "C", "C", "C", "C", "Si", "Si", "Si", "Si", "Si", "Si", "Si", "Si", "C", "C", "C", "C", "C", "C", "C", "C", "Si", "Si", "Si", "Si", "Si", "Si", "Si", "Si", "C", "C", "C", "C", "C", "C", "C", "C", "Si", "Si", "Si", "Si", "Si", "Si", "Si", "Si", "C", "C", "C", "C", "C", "C", "C", "C", "Si", "Si", "Si", "Si", "Si", "Si", "Si", "Si", "C", "C", "C", "C", "C", "C", "C", "C", "Si", "Si", "Si", "Si", "Si", "Si", "Si", "Si", "Si", "Ta", "Ta", "Ta", "Ta", "Ta", "Sb", "Ta", "Sb", "Ta", "Ta", "Sb", "Ta", "Ta", "Ta", "Ta", "Sb", "Ta", "Ta", "Sb", "Ta", "Ta", "Ta", "Ta", "Sb", "Ta", "Ta", "Sb", "Ta", "Ta", "Ta", "Ta", "Sb", "Ta"], "cartesian_positions_angstrom": [[-3.054, 6.828, -15.011], [-3.465, 10.625, -14.924], [-0.821, 8.344, -14.957], [-0.461, 5.107, -14.834], [1.268, 2.571, -14.835], [4.277, 2.575, -14.522], [1.624, 6.756, -13.7], [-2.872, 8.809, -12.942], [-0.184, 3.498, -12.466], [-1.448, 6.301, -12.42], [-4.582, 11.46, -12.414], [-1.447, 11.415, -12.452], [2.995, 3.592, -12.373], [0.076, 8.902, -12.275], [0.03, 5.331, -10.446], [3.024, 5.346, -10.406], [-1.554, 13.306, -10.421], [1.488, 2.669, -10.42], [-3.029, 5.305, -10.391], [-3.048, 10.632, -10.381], [-1.511, 7.981, -10.34], [-4.577, 8.03, -10.345], [-0.031, 3.549, -9.767], [3.053, 3.546, -9.789], [-4.615, 11.536, -9.795], [-1.509, 6.206, -9.732], [1.529, 6.216, -9.744], [-1.532, 11.548, -9.75], [0.032, 8.896, -9.748], [-3.041, 8.882, -9.715], [-0.013, 3.551, -7.882], [3.066, 3.549, -7.896], [1.533, 6.215, -7.87], [-4.617, 11.537, -7.89], [-1.527, 6.21, -7.854], [-1.535, 11.544, -7.857], [0.012, 8.884, -7.856], [-3.064, 8.881, -7.844], [-0.006, 1.769, -7.272], [1.532, 4.434, -7.262], [3.07, 1.774, -7.267], [-1.54, 4.436, -7.242], [-4.612, 9.77, -7.249], [0.003, 7.108, -7.239], [-3.065, 7.102, -7.237], [-1.527, 9.772, -7.238], [-3.078, 12.431, -5.36], [-0.002, 1.774, -5.364], [-1.532, 9.77, -5.344], [-4.613, 9.77, -5.351], [0.003, 7.105, -5.347], [-3.071, 7.102, -5.344], [1.536, 4.436, -5.36], [-1.537, 4.436, -5.35], [-1.538, 11.547, -4.724], [1.537, 0.89, -4.727], [0.004, 8.88, -4.718], [-3.073, 8.881, -4.723], [1.539, 6.212, -4.723], [-1.534, 6.213, -4.719], [3.076, 3.55, -4.73], [0.002, 3.548, -4.726], [-1.538, 11.543, -2.832], [1.538, 0.888, -2.832], [0.0, 8.879, -2.832], [-3.076, 8.879, -2.832], [1.538, 6.215, -2.832], [-1.538, 6.215, -2.832], [3.076, 3.552, -2.832], [0.0, 3.552, -2.832], [0.0, 10.655, -2.209], [-3.076, 10.655, -2.209], [-3.076, 5.327, -2.209], [-1.538, 7.991, -2.209], [-1.538, 2.664, -2.209], [0.0, 5.327, -2.209], [0.0, 0.0, -2.209], [1.538, 2.664, -2.209], [0.0, 10.655, -0.315], [-3.076, 10.655, -0.315], [-3.076, 5.327, -0.315], [-1.538, 7.991, -0.315], [-1.538, 2.664, -0.315], [0.0, 5.327, -0.315], [0.0, 0.0, -0.315], [1.538, 2.664, -0.315], [-1.538, 11.543, 0.315], [1.538, 0.888, 0.315], [0.0, 8.879, 0.315], [-3.076, 8.879, 0.315], [1.538, 6.215, 0.315], [-1.538, 6.215, 0.315], [3.076, 3.552, 0.315], [0.0, 3.552, 0.315], [-1.538, 11.543, 2.203], [1.538, 0.888, 2.203], [0.0, 8.879, 2.203], [-3.076, 8.879, 2.203], [1.538, 6.215, 2.203], [-1.538, 6.215, 2.203], [3.076, 3.552, 2.203], [0.0, 3.552, 2.203], [-3.076, 12.431, 2.826], [0.0, 1.776, 2.826], [-1.538, 9.767, 2.826], [-4.614, 9.767, 2.826], [0.0, 7.103, 2.826], [-3.076, 7.103, 2.826], [1.538, 4.44, 2.826], [-1.538, 4.44, 2.826], [-3.072, 12.415, 4.732], [0.011, 1.771, 4.711], [-1.542, 9.774, 4.733], [-4.616, 9.764, 4.743], [-0.01, 7.104, 4.722], [-3.078, 7.108, 4.733], [1.539, 4.444, 4.693], [-1.545, 4.448, 4.718], [-1.534, 11.54, 5.411], [1.54, 0.876, 5.394], [-0.009, 8.881, 5.35], [-3.072, 8.884, 5.376], [1.529, 6.211, 5.329], [-1.545, 6.224, 5.386], [3.078, 3.55, 5.298], [0.004, 3.558, 5.303], [3.062, 3.563, 7.152], [-0.002, 3.555, 7.162], [0.002, 8.876, 7.233], [1.534, 6.21, 7.214], [-3.062, 8.882, 7.278], [-1.549, 6.214, 7.305], [-4.624, 11.548, 7.316], [-1.523, 11.542, 7.343], [-1.524, 2.672, 7.756], [1.535, 2.687, 7.792], [1.512, 7.95, 7.846], [0.001, 5.309, 7.85], [-4.568, 7.979, 7.911], [4.556, 2.692, 7.903], [-1.531, 8.022, 7.939], [-3.07, 10.641, 7.969], [-1.397, 2.606, 9.637], [1.51, 3.006, 9.657], [3.993, 3.036, 9.701], [1.285, 8.006, 9.738], [0.039, 4.982, 9.71], [-4.182, 7.574, 9.75], [-2.941, 10.58, 9.875], [-1.435, 8.202, 9.87], [-5.277, 10.337, 11.261], [-1.807, 4.237, 11.498], [2.751, 1.638, 11.652], [-0.325, 6.814, 11.713], [-3.2, 8.884, 11.852], [-0.965, 10.352, 11.889], [1.238, 4.338, 12.217], [-0.473, 1.919, 12.445], [-3.143, 6.215, 13.068], [-5.562, 10.492, 13.742], [-1.102, 8.046, 14.14], [-2.632, 10.662, 14.233], [2.098, 2.627, 14.24], [-0.688, 4.788, 14.284], [1.622, 6.146, 14.325], [-4.343, 8.297, 14.778], [-0.607, 1.992, 15.371], [-3.077, 6.256, 15.987], [1.364, 3.889, 16.516], [-0.176, 6.534, 16.574], [-4.402, 11.144, 16.532], [-2.088, 12.482, 16.519], [-1.68, 9.116, 16.531], [-1.854, 4.101, 17.068], [-4.341, 8.396, 17.7], [-0.638, 1.986, 18.28], [-2.36, 10.307, 18.859], [2.279, 2.25, 18.782], [-1.963, 7.014, 18.843], [0.366, 8.293, 18.846], [0.737, 4.905, 18.878], [-5.592, 10.504, 19.433], [-1.838, 4.094, 19.97], [-4.233, 8.471, 20.632]]}}], "notes_on_the_results": {"notes": ["the search could add or remove atoms at the chemical potentials given, as if from a reservoir, and the interface energy includes what that gained; had the two crystals been their only source, with pure elements left over, the same cells would give 2.33 J/m², or less if those elements reacted in turn"]}, "run_times": ["structure search with the learned potential PET-MAD (184 atoms): 705 s on 16 vCPUs (Intel Xeon).", "r²SCAN relaxation in our DFT code (184 atoms): 452 s on 16 vCPUs (Intel Xeon).", "r²SCAN single point in our DFT code (184 atoms): 730 s on 16 vCPUs (Intel Xeon)."]}